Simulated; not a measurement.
{"formula": "RbCuZnSe2", "space_group": "Cmme", "property": "spin–orbit splittings at the band edges", "method": {"name": "r²SCAN with spin–orbit coupling", "program": "dft", "known_error": "In our tests on 11 semiconductors with no atom heavier than tellurium, r²SCAN's split-off energies were typically 5% under the measured ones (in Carrier and Wei, arXiv:cond-mat/0403409), while its gaps are usually too narrow, and its spin splittings have had only one test against measurement (Sakano et al., arXiv:1205.3005)."}, "notes": ["The bands, and so the gap, were made self-consistent with spin–orbit coupling, with no atom moved.", "The crystal has an inversion, which with time reversal keeps every level twofold, so no band's spins are split.", "Coordinates of k are in the reciprocal axes of the conventional cell.", "The remaining notes are on the crystal's structure and ground state.", "r²SCAN+rVV10 puts Cu's and Ag's filled d levels too high, so such a compound's gap is typically 0.6 to 1.1 eV too narrow, and can close."], "values": {"r²SCAN_gap_without_the_coupling_eV": 2.23, "r²SCAN_gap_with_the_coupling_eV": 2.23, "valence_top_at": "zone-boundary point k = (0, 0, 0.5)", "conduction_bottom_at": "Γ", "valence_spin_splitting_meV": 0, "valence_spin_splitting_coefficient_α_eV_Å": 0, "conduction_spin_splitting_meV": 0, "conduction_spin_splitting_coefficient_α_eV_Å": 0}, "structure": {"cell": {"a": 6.013, "b": 13.761, "c": 6.072}, "sites": [["Rb", "4g", 0, 0.25, 0.2365], ["Cu", "4c", 0, 0, 0], ["Zn", "4b", 0.25, 0, 0.5], ["Se", "8m", 0, 0.1075, 0.7188]], "relaxed_in": "r²SCAN+rVV10", "starting_structure": "a calculated one from the Alexandria database"}, "ground_state": {"method": "r²SCAN+rVV10", "program": "dft", "energy_above_hull_meV_per_atom": 49, "magnetic_order": "none"}, "notes_on_the_results": {"notes": ["Without the coupling, neither edge is a threefold level that lies clear of the other bands, so no split-off energy is given."]}, "run_times": {"this_property": ["r²SCAN single point, 2 runs (10 atoms): 7 s (36 k-points) and 14 s (144 k-points) on 4 vCPUs (Intel Xeon).", "r²SCAN single point with band energies, 2 runs (10 atoms, 36 k-points): 12 s (bands at 19 k-points) and 17 s (bands at 63 k-points) on 4 vCPUs (Intel Xeon).", "r²SCAN+SOC single point with band energies (10 atoms, 36 k-points, with a search for the band edges over many further k-points): 13 s on 16 vCPUs (Intel Xeon).", "Together these used 6.8 vCPU-minutes."]}}